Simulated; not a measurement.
{"title": "an adsorbed ReF₃ taking F from the terrace, and leaving as ReF₄, on Re(0001) with 4 F on the cell's terrace", "sort": "a metal adatom's uptake of a ligand, and its desorption", "process": "chemical etching, by neutral molecules or atoms in a vacuum, with no ions, light or solvent", "equation": "*ReF₃ + *F → ReF₄(g)", "notation": "A star marks an atom or group that is bound to the metal, and (g) one molecule in the gas. The adatom is written with every ligand that touches it, whether or not that also touches the terrace.", "surface": "Re(0001), with one Re adatom as *ReF₃, and 4 further F on the terrace in each cell (3.8 per nm²). A learned potential relaxed 240 arrangements, and DFT 3 of the lowest that have just those ligands on the adatom, a further F near it and a whole terrace. The lowest that kept those ligands and the terrace in DFT began the search for paths. But the energies count from a form that r²SCAN+rVV10 puts about 0.25 eV lower. It came from a later check, which compared the minima that DFT had already met with any new ones that a learned potential proposed and DFT relaxed, with the further F at any distance. Another may be lower still.", "series": [{"series": "A metal's adatom takes a ligand from the terrace and desorbs (the element that it takes: F; the atoms of that element that it already has: 3; its other ligands, which are O atoms: 0; the atoms of that element on the cell's terrace: 4)", "what_changes": "the metal and its face", "here": "Re on Re(0001)"}, {"series": "A metal's adatom takes a ligand from the terrace and desorbs (the metal and its face: Re on Re(0001); the atoms of that element that it already has: 3; its other ligands, which are O atoms: 0; the atoms of that element on the cell's terrace: 4)", "what_changes": "the element that it takes", "here": "F"}, {"series": "A metal's adatom takes a ligand from the terrace and desorbs (the metal and its face: Re on Re(0001); the element that it takes: F; its other ligands, which are O atoms: 0; the atoms of that element on the cell's terrace: 4)", "what_changes": "the atoms of that element that it already has", "here": 3}, {"series": "A metal's adatom takes a ligand from the terrace and desorbs (the metal and its face: Re on Re(0001); the element that it takes: F; the atoms of that element that it already has: 3; its other ligands, which are O atoms: 0)", "what_changes": "the atoms of that element on the cell's terrace", "here": 4}], "method": {"slab": "The slab was cut from the bulk crystal, with 4 atomic layers. The lowest 2 are held at the bulk's places. For this record DFT relaxed all but the 32 held atoms of the slab's 72 (Re₆₅F₇), in a periodic cell of 11.01 by 11.01 Å at 120° (1.05 nm²) that is 22.5 Å high.", "dft": "Plane-wave PAW DFT, with a cutoff of 570 eV (around which the plane waves fade out), a 3×3 mesh of k-points centred on Γ, Gaussian smearing of 0.2 eV and a dipole correction. Each gas is one molecule in a box, at the same cutoff. Structures were converged on r²SCAN+rVV10's own forces, to 0.03 eV/Å unless a doubt says otherwise, by our optimiser, in which a learned potential only chooses the next point. Each energy is then a single point with a search for lower electronic states, magnetic ones included. The values in rev-vdW-DF2 and RPBE are such single points on r²SCAN+rVV10's structures, and not those methods' own minima or saddles. RPBE has no dispersion term, so can put a state that dispersion binds, as it does a large adsorbed molecule, far too high.", "search": "Paths were searched with the potential PET-MAD (PET-MAD-S 1.6, learned from r²SCAN without spin), with D3(BJ) added. From 2 choices of reacting atoms it relaxed 383 poses with the bonds half made, tried to climb from 21 of them to saddles, and drove the bonds from 40 other starts, and found 32 paths, repeats included. The choices were of these sorts: with F pulled along the terrace; with F pulled off the terrace. 3 of the lowest paths were then tried in DFT. The record gives the lowest, preferring those without side reactions. Each saddle has a negative curvature in DFT, and was followed down on both sides. A lower path, or another reaction altogether, may exist. Beside those counts, a second search from 47 new starts, with another learned potential, offered DFT two further paths. A further search with the first potential set a terrace's F down all around the group, and pulled it in from 5 places where it came to rest. That gave no path, or none that looked clearly better, for DFT to follow. The path leaves out a move of over 1 Å on the terrace. So a learned potential tried 263 hops, turns and uptakes, in search of a whole route, with any minima that the terrace's symmetry or an exchange of like atoms relates taken as one. DFT sized 1 route, by a few steps of relaxation at new minima, and across the proposed modes of new saddles.", "zero_point_terms": "They are harmonic, from the vibrations of 9 atoms at and around the reacting bonds, with all the others held.", "warnings": "The optimiser's points go through the program's interface for dynamics, which can warn of a trajectory's energy whenever the search jumps to an unrelated structure. A real change of electronic state at a given structure shows against its single point, and is then listed as a doubt."}, "known_errors": ["This sort of step hasn't been checked against measurements. In a related check of 14 measured bonds of H, O, Cl and I atoms to metals, r²SCAN+rVV10 overbound by a mean 12% (28% in the four with a halogen), where RPBE erred by 5%.", "In 25 such steps whose site and path were searched again, from other seeds and harder, the barrier moved by a mean 0.09 eV (16%). It fell by 0.1 to 0.2 eV in four, and rose by 0.1 to 0.5 eV in six. ", "Energies are electronic ones, extrapolated to no smearing, with no zero-point, thermal or entropy terms and no spin–orbit coupling. They hold for this slab and coverage, and the slab's size wasn't varied for this case.", "The adatom stands for one that a step edge, an ion or earlier etching has supplied, and the cost of making it isn't included. Real metals often etch through a thicker reacted layer, or as dimers and trimers, which weren't calculated."], "doubts": ["The leaving molecule has an open shell, for which semilocal DFT without spin–orbit coupling is less sure. That bears only on the energies to the gas.", "Some of these results are doubtful; see the notes after them."], "reacting_bonds": {"mechanism_searched": "The adatom binds one more F, which may also stay bound to the terrace. The path ends at the adsorbed ReF₄, if that has a minimum, and the desorption is then given only as an energy.", "bonds_to_form": ["Re65–F69"], "bonds_free_to_break_or_stay": ["Re51–F69", "Re62–F69"]}, "outcome": "Two saddles were found on the path. The step's largest rise is from the surface before the step to the products apart. The barrier counts from before a move of 2.1 Å to the path's start, whose own saddle wasn't located. At the path's end the new ligand is on 1 terrace atom.", "values": [{"quantity": "barrier", "definition": "The energy of saddle 2 less that of the surface before the step. It's the path's largest rise from a minimum to a later saddle. The path itself starts 0.28 eV above the latter, and no saddle between those two was converged.", "eV": {"r²SCAN+rVV10": 1.03, "rev-vdW-DF2": 0.88, "RPBE": 0.78}, "agreement": "The slab's 2 methods with dispersion span 0.15 eV, or 15% of r²SCAN+rVV10's value.", "zero_point_term_to_add_eV": {"r²SCAN+rVV10": -0.03}}, {"quantity": "reverse barrier", "definition": "The energy of saddle 2 less that of the path's end. It's the largest such rise on the way back from the path's end, from a minimum that has the new bond, and before any clearly lower one that lacks it.", "eV": {"r²SCAN+rVV10": 0.49, "rev-vdW-DF2": 0.38, "RPBE": 0.45}, "agreement": "The slab's 2 methods with dispersion span 0.11 eV, or 22% of r²SCAN+rVV10's value.", "zero_point_term_to_add_eV": {"r²SCAN+rVV10": -0.02}}, {"quantity": "largest rise", "definition": "Each method's own largest rise from one state to a later one, between the reactants and the products, among the states that it calculated. In r²SCAN+rVV10 it's from the surface before the step to the products apart.", "eV": {"r²SCAN+rVV10": 4.61, "rev-vdW-DF2": 4.23, "RPBE": 2.69}, "agreement": "The slab's 2 methods with dispersion span 0.38 eV, or 8% of r²SCAN+rVV10's value.", "zero_point_term_to_add_eV": {"r²SCAN+rVV10": -0.02}}, {"quantity": "reaction energy", "definition": "The energy of the products apart less that of the surface before the step. It's negative where the step releases energy. The surface after is the lowest of 3 relaxed forms.", "eV": {"r²SCAN+rVV10": 4.61, "rev-vdW-DF2": 4.23, "RPBE": 2.69}, "agreement": "The slab's 2 methods with dispersion agree on the sign, and span 0.38 eV, or 8% of r²SCAN+rVV10's value. RPBE, without dispersion, has the same sign as r²SCAN+rVV10.", "zero_point_term_to_add_eV": {"r²SCAN+rVV10": -0.02}}, {"quantity": "reaction energy before anything leaves", "definition": "The energy of the path's end less that of the surface before the step. The path's end may not be the adsorbed product's lowest form.", "eV": {"r²SCAN+rVV10": 0.54, "rev-vdW-DF2": 0.5, "RPBE": 0.34}, "agreement": "The slab's 2 methods with dispersion agree on the sign, and span 0.04 eV, or 7% of r²SCAN+rVV10's value. RPBE, without dispersion, has the same sign as r²SCAN+rVV10.", "zero_point_term_to_add_eV": {"r²SCAN+rVV10": -0.01}}, {"quantity": "desorption energy of what leaves", "definition": "The energy of the products apart less that of the path's end. It includes the surface's relaxation afterwards, and no barrier to it was searched for. The path's end may not be the adsorbed product's lowest form.", "eV": {"r²SCAN+rVV10": 4.07, "rev-vdW-DF2": 3.73, "RPBE": 2.35}, "agreement": "The slab's 2 methods with dispersion agree on the sign, and span 0.34 eV, or 8% of r²SCAN+rVV10's value. RPBE, without dispersion, has the same sign as r²SCAN+rVV10.", "zero_point_term_to_add_eV": {"r²SCAN+rVV10": -0.02}}, {"quantity": "reaction energy to the lowest adsorbed product found", "definition": "The energy of the lowest adsorbed product found, less that of the surface before the step. It came from a later check, which compared the minima that DFT had already met with any new ones that a learned potential proposed and DFT relaxed. No path to it is given. In it the adatom is on 3 terrace atoms, and has F at 1.87 Å (clear of the terrace), F at 1.87 Å (clear of the terrace), F at 1.99 Å (on 1 terrace atom) and F at 1.99 Å (on 1 terrace atom).", "eV": {"r²SCAN+rVV10": 0.48, "rev-vdW-DF2": 0.39, "RPBE": 0.12}, "agreement": "The slab's 2 methods with dispersion agree on the sign, and span 0.09 eV, or 19% of r²SCAN+rVV10's value. RPBE, without dispersion, has the same sign as r²SCAN+rVV10."}, {"quantity": "desorption energy from the lowest adsorbed product found", "definition": "The energy of the products apart less that of this adsorbed product. No barrier to it was searched for.", "eV": {"r²SCAN+rVV10": 4.13, "rev-vdW-DF2": 3.84, "RPBE": 2.56}, "agreement": "The slab's 2 methods with dispersion agree on the sign, and span 0.29 eV, or 7% of r²SCAN+rVV10's value. RPBE, without dispersion, has the same sign as r²SCAN+rVV10."}], "rate_constants": {"about": "log₁₀ of rates in s⁻¹ over one saddle at one site, by harmonic transition-state theory. Each takes its method's energies, and r²SCAN+rVV10's quantum vibrations of the atoms that the zero-point terms cover, with those under 50 cm⁻¹ raised to that. The spread is that of the methods with dispersion. It isn't the whole error, since tunnelling, other paths, anharmonic motion and the other atoms' entropy are left out. None is given where a barrier is too low for the theory, or from a molecule that the method binds by under 3kT. They haven't been checked against measurements, and aren't rates of growth or etching.", "tables": [{"of": "From the surface before the step over saddle 2. The products lie above this saddle, so the whole step can be far slower.", "rates": [{"celsius": 25, "log10_per_second": {"r²SCAN+rVV10": -4.1, "rev-vdW-DF2": -1.4, "RPBE": 0.2}, "spread_in_decades": 2.7}, {"celsius": 250, "log10_per_second": {"r²SCAN+rVV10": 3.4, "rev-vdW-DF2": 4.9, "RPBE": 5.8}, "spread_in_decades": 1.5}, {"celsius": 600, "log10_per_second": {"r²SCAN+rVV10": 7.4, "rev-vdW-DF2": 8.3, "RPBE": 8.8}, "spread_in_decades": 0.9}]}, {"of": "Backwards from the path's end over saddle 2.", "rates": [{"celsius": 25, "log10_per_second": {"r²SCAN+rVV10": 4.6, "rev-vdW-DF2": 6.5, "RPBE": 5.4}, "spread_in_decades": 1.9}, {"celsius": 250, "log10_per_second": {"r²SCAN+rVV10": 8.2, "rev-vdW-DF2": 9.2, "RPBE": 8.6}, "spread_in_decades": 1.0}, {"celsius": 600, "log10_per_second": {"r²SCAN+rVV10": 10.0, "rev-vdW-DF2": 10.7, "RPBE": 10.3}, "spread_in_decades": 0.7}]}]}, "notes": ["Where two minima follow each other on the path, the saddle between them wasn't located. They can differ in conformation or in bonding.", "In the surface after the step the other adsorbed F atoms are in the lowest arrangement that was relaxed for this record, so the energies to the gas include their rearranging."], "states": {"about": "All of these are r²SCAN+rVV10's, unless a key names another method. An atom's number is its place in the cell, and a bonded neighbour is any atom within about 1.3 times the sum of the covalent radii, which at a saddle can be a mere contact. Energies count from the surface before the step, with any arriving gas far away. An imaginary wavenumber is from DFT's curvature along a direction that the optimiser's model gave, so its size is a lower limit. Atoms' moments are Hirshfeld's. Where a molecule has no bound empty level, its LUMO is a state of its box. A d band's centre is taken from 10 eV below the Fermi level to 5 eV above. The dipole is the whole cell's, and is positive where its positive end is on top.", "in_order": [{"state": "the surface before the step", "is": "a minimum", "energy_eV": 0.0, "lengths_Å": {"Re65–F69": 4.82, "Re51–F69": 3.52, "Re62–F69": 2.19}, "bonded_neighbours_Å": {"Re51": "9 Re at 2.59 to 2.78", "Re62": "F69 2.19, F71 2.20, 9 Re at 2.62 to 2.87", "Re65": "F66 1.89, F67 1.99, F68 2.00, Re55 2.42, Re54 2.42, Re59 3.00, Re50 3.03", "F69": "Re63 2.18, Re62 2.19, Re58 2.20"}, "bader_charges_e": {"Re51": 0.0, "Re62": 0.32, "Re65": 1.16, "F69": -0.68}, "moments_muB": {"cell": 0.32, "Re51": 0.0, "Re62": 0.0, "Re65": 0.3, "F69": 0.0}, "work_function_eV": 5.8, "d_band_centres_from_the_fermi_level_eV": {"Re51": -0.79, "Re62": -0.94, "Re65": -0.8}, "dipole_e_Å": -0.28}, {"state": "the path's start", "is": "a minimum", "energy_eV": 0.28, "lengths_Å": {"Re65–F69": 4.2, "Re51–F69": 2.13, "Re62–F69": 2.16}, "other_bonds_since_the_reactants": "Re58–F69 and Re63–F69 parted"}, {"state": "saddle 1", "is": "a saddle", "energy_eV": 0.39, "lengths_Å": {"Re65–F69": 4.13, "Re51–F69": 1.96, "Re62–F69": 2.75}, "angles_deg": {"Re51–F69–Re65": 75, "Re62–F69–Re65": 100}, "imaginary_wavenumber_per_cm": 91, "bonded_neighbours_Å": {"Re51": "F69 1.96, 9 Re at 2.67 to 2.82", "Re62": "F71 2.21, 9 Re at 2.61 to 2.81", "Re65": "F66 1.89, F67 2.00, F68 2.00, Re54 2.41, Re55 2.43, Re59 2.98, Re50 3.03", "F69": "Re51 1.96"}, "bader_charges_e": {"Re51": 0.36, "Re62": 0.22, "Re65": 1.16, "F69": -0.66}, "moments_muB": {"cell": 0.29, "Re51": 0.01, "Re62": 0.0, "Re65": 0.28, "F69": 0.0}, "work_function_eV": 5.99, "dipole_e_Å": -0.4, "other_bonds_since_the_reactants": "Re58–F69 and Re63–F69 parted"}, {"state": "intermediate 1", "is": "a minimum", "energy_eV": 0.33, "lengths_Å": {"Re65–F69": 3.86, "Re51–F69": 1.9, "Re62–F69": 3.44}, "other_bonds_since_the_reactants": "Re58–F69 and Re63–F69 parted"}, {"state": "intermediate 2", "is": "a minimum", "energy_eV": 0.23, "lengths_Å": {"Re65–F69": 4.47, "Re51–F69": 4.52, "Re62–F69": 4.52}, "other_bonds_since_the_reactants": "Re56–F69, Re57–F69 and Re60–F69 formed, and Re58–F69 and Re63–F69 parted"}, {"state": "saddle 2", "is": "a saddle", "energy_eV": 1.03, "lengths_Å": {"Re65–F69": 2.3, "Re51–F69": 3.71, "Re62–F69": 5.74}, "angles_deg": {"Re51–F69–Re65": 88, "Re62–F69–Re65": 70}, "imaginary_wavenumber_per_cm": 155, "bonded_neighbours_Å": {"Re51": "9 Re at 2.59 to 2.80", "Re62": "F71 2.20, 9 Re at 2.62 to 2.81", "Re65": "F66 1.89, F68 2.00, F67 2.01, F69 2.30, Re54 2.34, Re55 2.52, Re59 2.99, Re50 3.07", "F69": "Re55 2.16, Re65 2.30"}, "bader_charges_e": {"Re51": 0.0, "Re62": 0.15, "Re65": 1.39, "F69": -0.69}, "moments_muB": {"cell": 0.25, "Re51": 0.0, "Re62": 0.0, "Re65": 0.28, "F69": 0.01}, "work_function_eV": 5.91, "dipole_e_Å": -0.35, "other_bonds_since_the_reactants": "Re55–F69 formed, and Re58–F69 and Re63–F69 parted"}, {"state": "the path's end", "is": "a minimum", "energy_eV": 0.54, "lengths_Å": {"Re65–F69": 1.97, "Re51–F69": 3.46, "Re62–F69": 5.23}, "bonded_neighbours_Å": {"Re51": "9 Re at 2.58 to 2.80", "Re62": "F71 2.21, 9 Re at 2.62 to 2.81", "Re65": "F66 1.87, F69 1.97, F67 1.97, F68 1.98, Re54 2.39, Re55 2.82, Re59 3.16, Re50 3.18", "F69": "Re65 1.97, Re55 2.17"}, "bader_charges_e": {"Re51": 0.0, "Re62": 0.14, "Re65": 1.61, "F69": -0.66}, "moments_muB": {"cell": 1.06, "Re51": 0.0, "Re62": 0.0, "Re65": 0.88, "F69": 0.04}, "work_function_eV": 5.41, "dipole_e_Å": -0.06, "other_bonds_since_the_reactants": "Re55–F69 formed, and Re58–F69 and Re63–F69 parted"}, {"state": "the surface after the step", "is": "a minimum", "bonded_neighbours_Å": {"Re51": "9 Re at 2.61 to 2.73", "Re62": "9 Re at 2.61 to 2.78"}, "bader_charges_e": {"Re51": -0.04, "Re62": -0.06}, "work_function_eV": 4.97, "dipole_e_Å": 0.21}, {"state": "the leaving gas", "is": "a molecule of ReF₄", "lengths_Å": {"Re65–F69": 1.85}, "bonded_neighbours_Å": {"Re65": "F69 1.85, F68 1.85, F67 1.85, F66 1.85", "F69": "Re65 1.85"}, "bader_charges_e": {"Re65": 2.41, "F69": -0.6}, "moments_muB": {"molecule": 3.0, "Re65": 2.56, "F66": 0.11, "F67": 0.11, "F68": 0.11}, "homo_lumo_gap_eV": {"r²SCAN+rVV10": 1.59}}]}, "structures": {"about": "Positions in Å of the reacting groups and the atoms that hold them, with the vacuum along +z. The minima and saddles are r²SCAN+rVV10's. The slab is periodic in its plane, so two bonded atoms may be printed a cell apart.", "the path's start": "Re50 0.07 3.17 12.64; Re51 -1.40 5.54 12.64; Re54 2.82 3.05 12.68; Re55 1.28 5.66 12.66; Re59 4.13 5.53 12.71; Re62 -2.79 3.27 12.72; Re65 2.08 4.38 14.55; F66 2.04 4.32 16.44; F67 0.38 3.38 14.80; F68 3.77 5.40 14.87; F69 -2.11 4.50 14.36", "saddle 1": "Re50 0.05 3.17 12.65; Re51 -1.40 5.54 12.72; Re54 2.81 3.05 12.68; Re55 1.27 5.66 12.65; Re59 4.12 5.54 12.71; Re62 -2.76 3.23 12.62; Re65 2.08 4.38 14.54; F66 2.05 4.30 16.43; F67 0.36 3.39 14.80; F68 3.77 5.39 14.86; F69 -1.99 5.05 14.53", "saddle 2": "Re50 0.04 3.22 12.66; Re51 -1.41 5.54 12.57; Re54 2.82 3.07 12.70; Re55 1.29 5.70 12.67; Re59 4.15 5.53 12.70; Re62 -2.76 3.24 12.62; Re65 2.17 4.31 14.58; F66 2.32 3.76 16.38; F67 0.39 3.41 14.82; F68 3.86 5.34 14.86; F69 1.50 6.51 14.66", "the path's end": "Re50 0.01 3.18 12.68; Re51 -1.40 5.54 12.58; Re54 2.78 3.10 12.65; Re55 1.33 5.66 12.61; Re59 4.15 5.54 12.71; Re62 -2.76 3.24 12.62; Re65 2.24 4.09 14.76; F66 2.97 2.83 15.94; F67 0.46 3.26 14.99; F68 3.84 5.24 14.98; F69 1.26 5.80 14.77"}, "notes_on_the_results": {"doubts": ["A lower electronic state turned up at the path's end, and was relaxed there. The path itself was followed in a higher one.", "The single point of the surface before the step has a force of 0.17 eV/Å, where the run that made its structure had 0.01. That run had no spin, and the single point has moments.", "The single point of saddle 1 has a force of 0.14 eV/Å, where the run that made its structure had 0.01. That run had no spin, and the single point has moments.", "The single point of intermediate 1 has a force of 0.21 eV/Å, where the run that made its structure had 0.02. That run had no spin, and the single point has moments.", "The single point of saddle 2 has a force of 0.11 eV/Å, where the run that made its structure had 0.03. That run had no spin, and the single point has moments."]}, "run_times": ["search for an adatom's site with the learned potential PET-MAD and D3(BJ), 2 runs (72 atoms): 680 to 1,113 s each on 16 vCPUs (AMD EPYC).", "r²SCAN+rVV10 relaxation, with the learned potential PET-MAD choosing the steps, 14 runs (67 to 72 atoms): 130 to 2,163 s each on 16 vCPUs (AMD EPYC, AMD EPYC 9755, Intel Xeon, Intel Xeon 6975P-C).", "r²SCAN+rVV10 single point, with a search for lower electronic states, 19 runs (67 to 72 atoms): 562 to 2,544 s each on 16 vCPUs (AMD EPYC, AMD EPYC 9755, AMD EPYC 9R45, Intel Xeon).", "r²SCAN+rVV10 relaxations of a molecule in the DFT code, from several shapes and spins (5 atoms): 2,884 s on 8 vCPUs (Intel Xeon).", "starts for a second search with the learned potential PET-MAD and D3(BJ), 2 runs (72 atoms): 352 to 356 s each on 8 vCPUs (AMD EPYC).", "searches for saddles and their ends with a learned potential, and not DFT, 7 runs (72 atoms): 74 to 149 s each on one shared H100.", "single points on a second search's paths with the learned potential PET-MAD and D3(BJ), 2 runs (72 atoms): 59 to 60 s each on 4 vCPUs (Intel Xeon).", "search for the step's paths with the learned potential PET-MAD and D3(BJ), 2 runs (72 atoms): 1,559 to 3,976 s each on 16 vCPUs (AMD EPYC, Intel Xeon).", "r²SCAN+rVV10 search for saddles and their ends in the DFT code, with the learned potential PET-MAD choosing the steps (72 atoms): 4,537 s on 16 vCPUs (Intel Xeon).", "relaxations with the learned potential PET-MAD and D3(BJ) (67 atoms): 206 s on 8 vCPUs (Intel Xeon).", "r²SCAN+rVV10 relaxation of a molecule in the DFT code, with the learned potential PET-MAD choosing the steps, 2 runs (5 atoms): 147 to 247 s each on 8 vCPUs (Intel Xeon).", "r²SCAN+rVV10 single point of a molecule in the DFT code, with a search for lower electronic states, 2 runs (5 atoms): 125 to 157 s each on 8 vCPUs (Intel Xeon).", "rev-vdW-DF2 single point of a molecule in the DFT code, with a search for lower electronic states (5 atoms): 132 s on 8 vCPUs (Intel Xeon).", "RPBE single point of a molecule in the DFT code, with a search for lower electronic states (5 atoms): 68 s on 8 vCPUs (Intel Xeon).", "rev-vdW-DF2 single point, with a search for lower electronic states, 2 runs (72 atoms): 497 to 519 s each on 16 vCPUs (AMD EPYC 9755).", "RPBE single point, with a search for lower electronic states, 2 runs (72 atoms): 388 to 503 s each on 16 vCPUs (AMD EPYC 9755, Intel Xeon 6975P-C).", "rev-vdW-DF2 single points on 4 structures in the DFT code, with a search for lower electronic states (72 atoms): 2,747 s on 16 vCPUs (Intel Xeon Platinum 8488C).", "RPBE single points on 4 structures in the DFT code, with a search for lower electronic states (72 atoms): 2,584 s on 16 vCPUs (AMD EPYC 9755).", "r²SCAN+rVV10 force constants by finite differences in the DFT code, 5 runs (67 to 72 atoms): 1,139 to 3,743 s each on 16 vCPUs (AMD EPYC, AMD EPYC 9755, Intel Xeon, Intel Xeon 6975P-C).", "r²SCAN+rVV10 force constants by finite differences in the DFT code (5 atoms): 736 s on 8 vCPUs (Intel Xeon).", "search for paths from an adatom's other sides with the learned potential PET-MAD and D3(BJ) (72 atoms): 1,850 s on 16 vCPUs (AMD EPYC).", "relaxations with a learned potential, and not DFT (72 atoms): 1 s on one shared H100.", "r²SCAN+rVV10 rough relaxation of a proposed saddle across its mode in the DFT code, with the learned potential PET-MAD choosing the steps, 3 runs (72 atoms): 138 to 220 s each on 16 vCPUs (AMD EPYC 9755).", "r²SCAN+rVV10 rough relaxation of a proposed minimum in the DFT code, with the learned potential PET-MAD choosing the steps, 2 runs (72 atoms): 155 to 175 s each on 16 vCPUs (AMD EPYC 9755)."]}